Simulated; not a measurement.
{"series": "Exchange of hydroxide, oxide or water for HCO₃⁻, and a proton, to give M(IV) with 1 × carbonate, at a net charge of 0", "what_changes": "the element M", "about": "These values are gathered from the members' own records, and the series may have further members that aren't given here. A pair of members is compared in the methods that have both. The methods disagree on it if two put it in opposite orders, each by more than any stated margin, and it's otherwise too close to tell if one is within that margin. Signs are counted likewise. A percentage is null where the mean size is within the margin. Agreement between methods doesn't show that they're right.", "quantities": [{"quantity": "log₁₀ K of exchange, with 12 outer waters", "methods_and_checks": ["Single points in def2-TZVPD and SMD water, with any CCSD(T) in a local approximation (DLPNO) and near its basis limit, on B3LYP-D4's structures and vibrations of the lowest forms that a learned potential proposed, at 25 °C. Any CCSD(T) has ωB97M-V's outer waters. All methods share their arrangements, which scatter by about 6 kJ/mol a solute, so small differences between members may be chance. We found too few measured constants of this sort to check it. As a rough guide, this is the check of our binding constants. Against 553 binding constants that were measured, or follow from measured constants, ωB97M-V's values with 12 outer waters were 2.5 powers of ten off on average (50% of their mean size), with a mean error of +1.8.", {"for": ["Ti"], "about": "The local approximation can err more for a metal's oxo ions than for other species. On seven such reactions it was within 0.04 eV of canonical CCSD(T) for four, and off by 1.0, 2.2 and 2.3 powers of ten for the rest, the last being for HMnO₄'s pKa with no outer waters, which it puts at −2.0 against the canonical −4.3 (about 50% off)."}], "members": [{"member": "Ti", "note": "[Ti(OH)₄(H₂O)₂] + HCO₃⁻ + H⁺ ⇌ [Ti(HCO₃)(OH)₃(H₂O)₂] + H₂O.", "ωB97M-V": 11.6, "PBE0-D3(BJ)": 9.8, "r²SCAN-D4": 8.9, "CCSD(T)": 13.4}, {"member": "Zr", "note": "[Zr(OH)₄(H₂O)₂] + HCO₃⁻ + H⁺ ⇌ [Zr(CO₃)(OH)₂(H₂O)₃] + H₂O.", "ωB97M-V": 13.5, "PBE0-D3(BJ)": 11.2, "r²SCAN-D4": 10.8, "CCSD(T)": 15.4}, {"member": "Hf", "note": "[Hf(OH)₄(H₂O)₂] + HCO₃⁻ + H⁺ ⇌ [Hf(CO₃)(OH)₂(H₂O)₃] + H₂O.", "ωB97M-V": 10.6, "PBE0-D3(BJ)": 9.2, "r²SCAN-D4": 9.1, "CCSD(T)": 12.0}], "agreement": {"margin": 0.5, "all methods": {"on_each_member's_sign": {"agree": 3, "disagree": 0}, "on_each_pair's_order": {"agree": 2, "disagree": 0, "too_close_to_tell": 1}}, "PBE0-D3(BJ) against ωB97M-V": {"on_each_member's_sign": {"agree": 3, "disagree": 0}, "on_each_pair's_order": {"agree": 3, "disagree": 0}, "mean_difference": -1.83, "mean_absolute_difference_as_percent_of_the_mean_size": 15.4, "mean_absolute_difference_in_changes_between_members_as_percent_of_their_mean_size": 31.0}, "r²SCAN-D4 against ωB97M-V": {"on_each_member's_sign": {"agree": 3, "disagree": 0}, "on_each_pair's_order": {"agree": 2, "disagree": 0, "too_close_to_tell": 1}, "mean_difference": -2.3, "mean_absolute_difference_as_percent_of_the_mean_size": 19.3, "mean_absolute_difference_in_changes_between_members_as_percent_of_their_mean_size": 41.4}, "CCSD(T) against ωB97M-V": {"on_each_member's_sign": {"agree": 3, "disagree": 0}, "on_each_pair's_order": {"agree": 3, "disagree": 0}, "mean_difference": 1.7, "mean_absolute_difference_as_percent_of_the_mean_size": 14.3, "mean_absolute_difference_in_changes_between_members_as_percent_of_their_mean_size": 17.2}}}, {"quantity": "log₁₀ K of exchange, with no outer waters", "methods_and_checks": ["Single points in def2-TZVPD and SMD water, with any CCSD(T) in a local approximation (DLPNO) and near its basis limit, on B3LYP-D4's structures and vibrations of the lowest forms that a learned potential proposed, at 25 °C. Each species' form was chosen by ωB97M-V, allowing for outer waters, and so needn't be its lowest without them, or in another method. We found too few measured constants of this sort to check it. As a rough guide, this is the check of our binding constants. Against 553 binding constants that were measured, or follow from measured constants, ωB97M-V's values with no outer waters were 9.3 powers of ten off on average (185% of their mean size), with a mean error of +9.3.", {"for": ["Ti"], "about": "The local approximation can err more for a metal's oxo ions than for other species. On seven such reactions it was within 0.04 eV of canonical CCSD(T) for four, and off by 1.0, 2.2 and 2.3 powers of ten for the rest, the last being for HMnO₄'s pKa with no outer waters, which it puts at −2.0 against the canonical −4.3 (about 50% off)."}], "members": [{"member": "Ti", "note": "[Ti(OH)₄(H₂O)₂] + HCO₃⁻ + H⁺ ⇌ [Ti(HCO₃)(OH)₃(H₂O)₂] + H₂O.", "ωB97M-V": 7.7, "PBE0-D3(BJ)": 10.4, "r²SCAN-D4": 9.5, "LC-ωPBE-D3(BJ)": 10.4, "CCSD(T)": 11.1}, {"member": "Zr", "note": "[Zr(OH)₄(H₂O)₂] + HCO₃⁻ + H⁺ ⇌ [Zr(CO₃)(OH)₂(H₂O)₃] + H₂O.", "ωB97M-V": 10.1, "PBE0-D3(BJ)": 12.0, "r²SCAN-D4": 11.7, "LC-ωPBE-D3(BJ)": 12.3, "CCSD(T)": 13.6}, {"member": "Hf", "note": "[Hf(OH)₄(H₂O)₂] + HCO₃⁻ + H⁺ ⇌ [Hf(CO₃)(OH)₂(H₂O)₃] + H₂O.", "ωB97M-V": 9.5, "PBE0-D3(BJ)": 11.3, "r²SCAN-D4": 11.0, "LC-ωPBE-D3(BJ)": 11.6, "CCSD(T)": 12.5}], "agreement": {"margin": 0.5, "all methods": {"on_each_member's_sign": {"agree": 3, "disagree": 0}, "on_each_pair's_order": {"agree": 3, "disagree": 0}}, "PBE0-D3(BJ) against ωB97M-V": {"on_each_member's_sign": {"agree": 3, "disagree": 0}, "on_each_pair's_order": {"agree": 3, "disagree": 0}, "mean_difference": 2.13, "mean_absolute_difference_as_percent_of_the_mean_size": 23.4, "mean_absolute_difference_in_changes_between_members_as_percent_of_their_mean_size": 37.5}, "r²SCAN-D4 against ωB97M-V": {"on_each_member's_sign": {"agree": 3, "disagree": 0}, "on_each_pair's_order": {"agree": 3, "disagree": 0}, "mean_difference": 1.63, "mean_absolute_difference_as_percent_of_the_mean_size": 17.9, "mean_absolute_difference_in_changes_between_members_as_percent_of_their_mean_size": 12.5}, "LC-ωPBE-D3(BJ) against ωB97M-V": {"on_each_member's_sign": {"agree": 3, "disagree": 0}, "on_each_pair's_order": {"agree": 3, "disagree": 0}, "mean_difference": 2.33, "mean_absolute_difference_as_percent_of_the_mean_size": 25.6, "mean_absolute_difference_in_changes_between_members_as_percent_of_their_mean_size": 25.0}, "CCSD(T) against ωB97M-V": {"on_each_member's_sign": {"agree": 3, "disagree": 0}, "on_each_pair's_order": {"agree": 3, "disagree": 0}, "mean_difference": 3.3, "mean_absolute_difference_as_percent_of_the_mean_size": 36.3, "mean_absolute_difference_in_changes_between_members_as_percent_of_their_mean_size": 20.8}}}, {"quantity": "the product's shortest bond from the centre to that ligand, in Å", "methods_and_checks": ["B3LYP-D4 in C-PCM water, with no outer waters. Each species' form was chosen by ωB97M-V, allowing for outer waters, and so needn't be its lowest without them, or in another method."], "members": [{"member": "Ti", "note": "In [Ti(HCO₃)(OH)₃(H₂O)₂].", "B3LYP-D4": 2.085}, {"member": "Zr", "note": "In [Zr(CO₃)(OH)₂(H₂O)₃].", "B3LYP-D4": 2.179}, {"member": "Hf", "note": "In [Hf(CO₃)(OH)₂(H₂O)₃].", "B3LYP-D4": 2.168}]}]}